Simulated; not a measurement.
{"material": "amorphous Ge₂₅P₆Se₆₉", "family": "selector and phase-change alloys", "design": {"base": "Se", "second": "P", "second_percent": 6, "third": "Ge", "third_percent": 25, "fourth": null, "fourth_percent": 0}, "nominal_atomic_percent": {"Ge": 25.0, "P": 6.0, "Se": 69.0}, "method": "One cell of this glass, which learned potentials quenched from the melt and DFT then relaxed. One cell's values scatter about the glass's. The melts were cooled under a load, which was chosen to bring six trial glasses near their measured densities. So fast a quench leaves more disorder than a real glass has, and the composition may really crystallise or unmix. VASP then calculated the cells in r²SCAN+rVV10 at one k-point, without spin. A cell counts as relaxed if no force is over 0.15 eV/Å. A learned potential proposes how the ions follow a strain or a field, and directions in which it slides are pinned. That can leave one cell's modulus a fifth too high. The moduli are Voigt's averages, an upper bound. Neighbours are counted within 0.4 Å of the sum of their covalent radii but not across four-membered rings, and their means are over the atoms. The mean bond length averages each kind of bond's median. The formation energy is from the elements' crystals and molecules, whose runs had their own cutoff and k-meshes, with no correction. The electrons' responses are plain r²SCAN's. The spectrum is of independent electrons on a finer mesh, with the empty bands raised by HSE06's shift. Tauc's line is fitted where α is 100,000 to 400,000 per cm. The index is at 1550 nm, from that spectrum alone. The index leaves out the defects' absorption, below the Tauc gap or under 0.25 eV in r²SCAN. A nearly gapless cell's index can be a fifth from the others'.", "check_against_measurements": {"summary": "Against measurements on chalcogenide films and glasses, this method's mean error, and its root-mean-square error in a change, were: density 3% low and 4% (32 cases, and 1 with no value); Young's modulus 14% low and 20% (32 cases); index 7% high and 11% (18 cases); dielectric constant κ 4% high and 24% (8 cases, and 2 with no value); Tauc gap 22% low and 29% (27 cases). Over amorphous materials of all sorts, they were 1% high and 2% for 50 bond lengths, and 1% high and 13% for 53 coordination numbers. Between like materials the Tauc gap did no better than predicting no change. There were too few cases to judge dielectric constant κ. No formation energy or thermal conductivity was compared.", "properties": {"density": {"bar": "met", "least_change_taken_as_resolved": "10%"}, "Young's modulus": {"bar": "missed, with an error in a change of 20%, against a bar of 13% and 44% for predicting no change", "least_change_taken_as_resolved": "22%"}, "refractive index": {"bar": "missed, with an error in a change of 11%, against a bar of 3.5% and 22% for predicting no change", "least_change_taken_as_resolved": "13%"}, "mean bond length": {"bar": "missed, with an error in a change of 2.7% among films, against a bar of 2% and 22% for predicting no change", "least_change_taken_as_resolved": "4%"}, "mean coordination number": {"bar": "missed, with an error in a change of 13% (15% among films), against a bar of 10% and 69% for predicting no change", "least_change_taken_as_resolved": "17%"}}, "failed": {"Tauc gap, between like materials": "an error in a change of 29%, against a bar of 9% and 24% for predicting no change"}}, "atoms_in_the_cell": {"Ge": 25, "P": 6, "Se": 69}, "density_g_per_cm3": 4.039, "youngs_modulus_gpa": 16.27, "mean_coordination": 2.58, "mean_bond_length_angstrom": 2.363, "formation_energy_ev_per_atom": -0.155, "static_dielectric_constant": 9.014, "refractive_index": 2.501, "tauc_gap_ev": 1.63, "bulk_modulus_gpa": 13.457, "shear_modulus_gpa": 6.265, "electronic_dielectric_constant": 6.125, "hse06_gap_between_levels_at_gamma_ev": 1.56, "failures": [], "structure_from_the_learned_potential": {"cubic_cell_side_angstrom": 14.485, "positions_angstrom": {"Ge": [[11.959, 9.11, 13.635], [5.211, 9.149, 6.185], [12.019, 3.332, 9.118], [10.384, 9.486, 10.606], [10.464, 10.284, 2.261], [2.173, 13.505, 12.866], [0.235, 1.344, 0.392], [8.757, 13.389, 2.464], [2.169, 4.115, 13.059], [7.378, 4.366, 13.577], [10.506, 5.639, 6.64], [13.414, 5.279, 4.512], [7.512, 10.457, 10.874], [3.69, 6.771, 11.178], [5.761, 0.137, 3.957], [6.802, 5.83, 6.662], [2.527, 8.534, 3.956], [5.841, 2.958, 6.285], [14.236, 7.834, 2.175], [4.746, 1.631, 13.203], [13.853, 9.865, 3.708], [2.833, 1.247, 5.566], [12.319, 11.92, 8.366], [9.692, 1.98, 11.722], [5.293, 13.043, 11.41]], "P": [[4.503, 12.576, 6.457], [14.464, 11.0, 0.085], [0.558, 5.24, 10.072], [10.727, 1.569, 0.878], [10.874, 14.47, 8.972], [7.709, 10.694, 4.227]], "Se": [[2.702, 5.26, 9.511], [4.898, 12.412, 4.174], [12.487, 11.484, 2.597], [0.618, 1.978, 5.079], [10.153, 12.77, 7.728], [9.822, 0.472, 13.627], [5.899, 9.671, 12.426], [6.814, 6.63, 13.216], [9.542, 11.303, 11.86], [6.907, 0.212, 1.873], [1.804, 11.16, 13.224], [10.545, 8.401, 0.854], [6.996, 0.92, 5.838], [3.018, 9.0, 10.642], [7.25, 10.35, 6.441], [5.167, 7.265, 7.638], [3.989, 1.628, 3.52], [3.101, 6.247, 13.42], [1.57, 10.731, 3.678], [10.892, 0.099, 2.524], [12.674, 2.66, 0.645], [14.193, 7.351, 10.06], [12.549, 6.76, 6.175], [11.488, 1.596, 7.518], [7.015, 3.961, 8.09], [14.313, 3.769, 8.506], [1.606, 7.282, 5.813], [11.214, 7.676, 11.911], [10.05, 4.067, 4.961], [8.769, 12.708, 4.704], [5.711, 3.13, 0.293], [8.439, 8.805, 9.473], [3.475, 10.554, 6.97], [3.39, 2.704, 11.619], [8.985, 0.371, 10.096], [8.078, 3.675, 11.416], [1.28, 5.118, 4.953], [2.43, 13.586, 6.488], [13.916, 11.915, 6.66], [1.419, 8.53, 8.991], [3.068, 13.416, 10.682], [1.616, 3.303, 0.731], [12.248, 3.207, 4.816], [5.64, 11.788, 13.411], [12.872, 5.912, 2.274], [14.279, 8.586, 14.283], [6.352, 0.652, 11.755], [0.17, 0.311, 12.739], [2.055, 7.309, 2.002], [6.411, 12.096, 9.562], [12.642, 13.607, 10.057], [9.542, 9.263, 4.15], [14.173, 0.095, 3.969], [6.081, 6.576, 10.984], [12.296, 9.749, 9.238], [10.541, 5.142, 8.987], [3.68, 2.688, 7.221], [11.961, 2.547, 11.365], [12.587, 11.359, 13.195], [14.48, 4.476, 12.093], [4.906, 8.602, 3.898], [13.123, 9.717, 5.984], [8.921, 11.582, 0.999], [3.675, 14.411, 0.017], [8.744, 7.186, 6.509], [6.052, 4.719, 4.691], [9.296, 4.85, 0.44], [9.36, 3.035, 1.881], [0.885, 14.192, 2.022]]}}, "structure_relaxed_by_dft": {"cubic_cell_side_angstrom": 14.523, "positions_angstrom": {"Ge": [[12.24, 9.441, 13.914], [5.191, 8.924, 6.17], [11.989, 3.454, 9.273], [10.963, 10.15, 10.689], [10.486, 10.314, 2.42], [2.023, 13.62, 12.534], [14.457, 1.117, 14.382], [8.658, 13.422, 2.687], [2.007, 3.982, 12.956], [7.286, 4.308, 13.528], [10.399, 5.433, 6.65], [13.273, 5.112, 4.441], [7.967, 10.84, 10.752], [3.669, 6.703, 11.345], [5.5, 14.474, 4.058], [6.716, 5.599, 6.686], [2.408, 8.292, 4.074], [5.612, 2.754, 6.392], [14.148, 7.761, 2.157], [4.683, 1.595, 12.956], [13.801, 9.68, 3.8], [2.626, 0.938, 5.8], [13.286, 12.371, 8.394], [9.645, 1.996, 11.664], [5.245, 13.037, 11.255]], "P": [[4.642, 12.283, 6.476], [14.461, 11.803, 0.474], [0.507, 5.429, 9.982], [10.586, 1.53, 0.843], [11.342, 0.13, 9.444], [7.77, 10.622, 4.356]], "Se": [[2.688, 5.37, 9.557], [4.824, 12.205, 4.168], [12.463, 11.498, 2.943], [0.283, 1.136, 5.643], [10.98, 12.966, 7.972], [9.613, 0.508, 13.64], [6.502, 9.833, 12.341], [6.763, 6.61, 13.175], [9.822, 11.889, 11.84], [6.798, 0.22, 2.07], [1.607, 11.507, 13.491], [10.662, 8.548, 0.906], [6.668, 0.654, 6.016], [2.758, 8.921, 11.153], [7.21, 10.148, 6.512], [5.096, 7.07, 7.642], [3.595, 1.298, 3.636], [3.277, 5.899, 13.549], [1.513, 10.507, 3.711], [10.785, 0.115, 2.559], [12.55, 2.546, 0.547], [14.182, 7.543, 9.646], [12.406, 6.558, 6.133], [11.634, 1.677, 7.783], [6.834, 3.764, 8.168], [14.308, 3.806, 8.631], [1.496, 7.195, 5.923], [11.443, 8.255, 12.023], [9.904, 3.704, 5.175], [8.749, 12.666, 4.927], [5.661, 2.976, 0.128], [9.181, 9.394, 9.305], [3.476, 10.345, 6.941], [3.221, 2.65, 11.429], [9.101, 0.536, 9.905], [7.897, 3.584, 11.378], [1.062, 4.869, 4.881], [2.67, 13.375, 6.911], [14.438, 11.537, 6.513], [1.661, 8.635, 9.115], [3.005, 13.194, 10.426], [1.352, 3.015, 0.506], [12.152, 3.019, 4.545], [5.807, 11.866, 13.277], [12.753, 5.852, 2.235], [14.358, 8.535, 14.435], [6.216, 0.684, 11.419], [0.012, 0.363, 12.118], [1.918, 7.091, 2.11], [6.512, 12.178, 9.436], [0.036, 14.138, 9.088], [9.571, 9.207, 4.287], [0.398, 2.496, 3.732], [6.053, 6.58, 10.938], [13.164, 10.567, 9.988], [10.504, 5.247, 9.047], [3.42, 2.643, 7.24], [11.853, 2.89, 11.598], [12.487, 11.829, 13.757], [14.481, 4.944, 12.096], [4.816, 8.4, 3.901], [13.136, 9.581, 6.109], [8.852, 11.592, 1.231], [3.594, 14.419, 14.191], [8.605, 6.987, 6.548], [5.934, 4.455, 4.743], [9.216, 4.815, 0.334], [9.333, 3.091, 1.88], [0.123, 13.862, 1.444]]}}, "run_times": ["melt and quench on a learned NEP in LAMMPS, and an anneal on PET-MAD-S 1.6, 6 runs (100 atoms): 729 to 1,016 s each on 4 vCPUs (AMD EPYC, Intel Xeon).", "r²SCAN+rVV10 relaxation in VASP, 6 runs (100 atoms): 513 to 3,297 s each on 16 vCPUs (AMD EPYC, Intel Xeon).", "r²SCAN response to a field in VASP, 4 runs (100 atoms): 1,672 to 2,158 s each on 16 vCPUs (AMD EPYC, Intel Xeon).", "r²SCAN+rVV10 force constants in VASP, 4 runs (100 atoms): 520 to 640 s each on 16 vCPUs (AMD EPYC, Intel Xeon).", "r²SCAN+rVV10 elastic constants in VASP, 6 runs (100 atoms): 613 to 1,649 s each on 16 vCPUs (AMD EPYC).", "HSE06 levels in VASP, 4 runs (100 atoms): 154 to 266 s each on 16 vCPUs (AMD EPYC).", "r²SCAN optical spectrum in VASP, 4 runs (100 atoms): 566 to 1,015 s each on 16 vCPUs (AMD EPYC)."]}